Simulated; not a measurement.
{"material": "amorphous Ge₃₃Se₅₇Te₁₀", "family": "infrared chalcogenide glasses", "design": {"base": "Se", "second": "Te", "second_percent": 10, "third": "Ge", "third_percent": 33, "fourth": null, "fourth_percent": 0}, "nominal_atomic_percent": {"Ge": 33.0, "Se": 57.0, "Te": 10.0}, "method": "One cell of this glass, which learned potentials quenched from the melt and DFT then relaxed. One cell's values scatter about the glass's. The melts were cooled under a load, which was chosen to bring six trial glasses near their measured densities. So fast a quench leaves more disorder than a real glass has, and the composition may really crystallise or unmix. VASP then calculated the cells in r²SCAN+rVV10 at one k-point, without spin. A cell counts as relaxed if no force is over 0.15 eV/Å. A learned potential proposes how the ions follow a strain or a field, and directions in which it slides are pinned. That can leave one cell's modulus a fifth too high. The moduli are Voigt's averages, an upper bound. Neighbours are counted within 0.4 Å of the sum of their covalent radii but not across four-membered rings, and their means are over the atoms. The mean bond length averages each kind of bond's median. The formation energy is from the elements' crystals and molecules, whose runs had their own cutoff and k-meshes, with no correction. The electrons' responses are plain r²SCAN's. The spectrum is of independent electrons on a finer mesh, with the empty bands raised by HSE06's shift. Tauc's line is fitted where α is 100,000 to 400,000 per cm. The index is at 1550 nm, from that spectrum alone. The index leaves out the defects' absorption, below the Tauc gap or under 0.25 eV in r²SCAN. A nearly gapless cell's index can be a fifth from the others'.", "check_against_measurements": {"summary": "Against measurements on chalcogenide films and glasses, this method's mean error, and its root-mean-square error in a change, were: density 3% low and 4% (32 cases, and 1 with no value); Young's modulus 14% low and 20% (32 cases); index 7% high and 11% (18 cases); dielectric constant κ 4% high and 24% (8 cases, and 2 with no value); Tauc gap 22% low and 29% (27 cases). Over amorphous materials of all sorts, they were 1% high and 2% for 50 bond lengths, and 1% high and 13% for 53 coordination numbers. Between like materials the Tauc gap did no better than predicting no change. There were too few cases to judge dielectric constant κ. No formation energy or thermal conductivity was compared.", "properties": {"density": {"bar": "met", "least_change_taken_as_resolved": "10%"}, "Young's modulus": {"bar": "missed, with an error in a change of 20%, against a bar of 13% and 44% for predicting no change", "least_change_taken_as_resolved": "22%"}, "refractive index": {"bar": "missed, with an error in a change of 11%, against a bar of 3.5% and 22% for predicting no change", "least_change_taken_as_resolved": "13%"}, "mean bond length": {"bar": "missed, with an error in a change of 2.7% among films, against a bar of 2% and 22% for predicting no change", "least_change_taken_as_resolved": "4%"}, "mean coordination number": {"bar": "missed, with an error in a change of 13% (15% among films), against a bar of 10% and 69% for predicting no change", "least_change_taken_as_resolved": "17%"}}, "failed": {"Tauc gap, between like materials": "an error in a change of 29%, against a bar of 9% and 24% for predicting no change"}}, "atoms_in_the_cell": {"Ge": 33, "Se": 57, "Te": 10}, "density_g_per_cm3": 4.517, "youngs_modulus_gpa": 18.057, "mean_coordination": 2.66, "mean_bond_length_angstrom": 2.424, "formation_energy_ev_per_atom": -0.161, "bulk_modulus_gpa": 16.544, "shear_modulus_gpa": 6.85, "failures": [], "structure_from_the_learned_potential": {"cubic_cell_side_angstrom": 14.471, "positions_angstrom": {"Ge": [[11.782, 5.642, 7.788], [6.66, 3.948, 0.626], [0.161, 3.211, 7.193], [5.961, 13.967, 11.201], [1.86, 12.053, 3.049], [11.588, 7.558, 10.838], [8.148, 2.084, 9.857], [10.172, 12.195, 5.802], [5.497, 1.116, 7.821], [13.21, 4.819, 0.568], [4.639, 12.806, 0.199], [7.214, 11.691, 1.532], [1.762, 1.776, 10.229], [12.683, 10.872, 11.536], [13.889, 0.335, 2.685], [9.726, 13.239, 11.368], [14.235, 11.921, 5.451], [2.368, 10.053, 7.408], [13.017, 14.371, 12.455], [8.978, 9.34, 3.45], [9.677, 3.723, 1.269], [3.373, 10.071, 10.204], [5.604, 7.082, 14.256], [5.866, 7.903, 10.98], [3.179, 4.286, 0.134], [9.604, 7.633, 6.344], [0.689, 1.746, 13.882], [8.469, 5.847, 9.566], [3.512, 2.747, 6.161], [4.208, 5.358, 3.593], [12.982, 8.198, 14.166], [3.377, 8.722, 4.291], [10.93, 1.113, 3.71]], "Se": [[12.405, 3.797, 6.456], [13.556, 12.903, 10.655], [7.067, 10.725, 3.739], [10.909, 7.712, 13.112], [4.809, 0.82, 5.575], [5.608, 10.643, 0.089], [9.301, 9.058, 1.123], [10.74, 14.429, 13.139], [0.204, 3.067, 1.342], [5.396, 4.669, 13.207], [6.131, 6.18, 9.327], [0.145, 13.896, 14.156], [13.33, 9.037, 10.185], [11.64, 0.295, 1.649], [9.013, 7.057, 4.137], [2.973, 2.132, 13.457], [13.785, 2.124, 11.949], [10.207, 3.417, 3.554], [2.399, 11.833, 8.978], [12.387, 5.465, 10.066], [4.811, 3.458, 2.148], [2.757, 13.65, 1.532], [2.609, 8.232, 8.913], [4.728, 4.765, 5.798], [5.73, 10.101, 10.091], [8.154, 5.637, 1.278], [14.355, 6.302, 13.533], [8.144, 2.137, 0.359], [4.254, 10.121, 5.99], [3.964, 13.389, 12.404], [11.928, 7.82, 6.811], [2.715, 9.746, 12.464], [10.886, 10.314, 4.503], [7.834, 9.168, 6.818], [7.399, 7.79, 12.72], [7.402, 2.545, 7.667], [11.311, 3.802, 14.023], [5.718, 13.485, 8.873], [5.259, 7.479, 3.447], [3.812, 2.648, 8.56], [6.372, 13.908, 1.389], [9.442, 7.998, 9.877], [0.278, 9.729, 6.389], [1.374, 2.659, 5.187], [12.934, 1.005, 4.905], [0.078, 1.283, 8.501], [2.914, 10.047, 2.384], [1.97, 5.61, 2.946], [1.855, 13.057, 5.24], [9.194, 3.994, 10.874], [12.523, 5.825, 2.607], [9.306, 5.334, 7.318], [1.511, 4.234, 10.588], [10.335, 10.944, 11.359], [7.595, 12.599, 12.199], [13.628, 10.46, 13.707], [6.369, 1.803, 11.421]], "Te": [[13.186, 8.281, 2.272], [9.841, 0.159, 9.193], [12.375, 12.568, 7.151], [9.666, 11.551, 0.76], [8.955, 14.237, 4.75], [13.698, 11.802, 2.882], [8.67, 11.351, 7.794], [3.541, 7.345, 12.283], [1.338, 5.257, 8.249], [1.328, 7.18, 4.871]]}}, "structure_relaxed_by_dft": {"cubic_cell_side_angstrom": 14.431, "positions_angstrom": {"Ge": [[11.711, 5.547, 7.771], [6.673, 4.04, 0.442], [0.209, 3.195, 7.152], [5.889, 14.113, 11.26], [1.848, 11.958, 2.971], [11.524, 7.464, 10.8], [8.177, 2.024, 10.34], [10.036, 12.07, 5.881], [5.636, 1.184, 7.915], [13.192, 4.717, 0.593], [4.666, 12.799, 0.253], [7.247, 11.708, 1.648], [1.939, 1.825, 10.194], [12.637, 10.773, 11.521], [13.767, 0.21, 2.581], [9.72, 13.111, 11.146], [14.048, 11.953, 5.436], [2.329, 10.042, 7.364], [13.001, 14.354, 12.309], [9.019, 9.264, 3.474], [9.651, 3.612, 1.142], [3.403, 10.179, 10.171], [5.495, 7.21, 14.209], [5.896, 7.992, 10.958], [3.151, 4.298, 0.09], [9.506, 7.524, 6.365], [0.732, 1.7, 13.846], [8.402, 5.888, 9.617], [3.587, 2.698, 6.141], [4.244, 5.373, 3.569], [12.945, 8.117, 14.144], [3.397, 8.722, 4.248], [10.816, 0.961, 3.63]], "Se": [[12.397, 3.728, 6.408], [13.583, 12.768, 10.608], [7.08, 10.624, 3.794], [10.877, 7.589, 13.086], [4.928, 0.784, 5.665], [5.74, 10.685, 0.079], [9.359, 9.107, 1.131], [10.696, 0.179, 12.701], [0.25, 2.996, 1.377], [5.311, 4.819, 13.083], [6.079, 6.309, 9.27], [0.075, 13.829, 14.088], [13.27, 8.935, 10.153], [11.523, 0.243, 1.524], [9.02, 6.966, 4.116], [3.021, 2.094, 13.426], [13.872, 2.125, 11.869], [9.904, 3.198, 3.459], [2.421, 11.89, 8.874], [12.35, 5.359, 10.032], [4.859, 3.534, 2.017], [2.71, 13.585, 1.454], [2.648, 8.284, 8.951], [4.822, 4.705, 5.732], [5.777, 10.211, 10.141], [8.247, 5.605, 1.193], [14.327, 6.199, 13.528], [8.071, 2.203, 14.424], [4.227, 10.142, 5.95], [3.947, 13.334, 12.444], [11.832, 7.738, 6.806], [2.767, 9.873, 12.447], [10.899, 10.252, 4.586], [7.691, 8.988, 6.758], [7.376, 7.887, 12.75], [7.562, 2.503, 7.955], [11.366, 3.639, 13.943], [5.662, 13.498, 8.97], [5.321, 7.488, 3.495], [3.904, 2.76, 8.533], [6.313, 13.887, 1.605], [9.415, 8.034, 9.819], [0.265, 9.657, 6.359], [1.447, 2.65, 5.146], [12.832, 0.904, 4.815], [0.183, 1.299, 8.505], [2.997, 10.005, 2.306], [2.019, 5.667, 2.902], [1.821, 12.988, 5.1], [8.926, 4.271, 11.178], [12.307, 5.759, 2.533], [9.246, 5.239, 7.354], [1.598, 4.3, 10.568], [10.282, 10.844, 11.61], [7.623, 12.849, 12.267], [13.645, 10.347, 13.659], [5.867, 2.004, 11.411]], "Te": [[13.179, 8.167, 2.298], [9.8, 14.081, 8.752], [12.03, 12.785, 7.391], [9.728, 11.625, 0.947], [8.825, 14.042, 4.638], [13.694, 11.634, 2.751], [8.437, 11.237, 7.778], [3.524, 7.451, 12.206], [1.432, 5.222, 8.196], [1.344, 7.209, 4.882]]}}, "run_times": ["melt and quench on a learned NEP in LAMMPS, and an anneal on PET-MAD-S 1.6, 6 runs (100 atoms): 1,202 to 1,268 s each on 4 vCPUs (AMD EPYC).", "r²SCAN+rVV10 relaxation in VASP, 6 runs (100 atoms): 616 to 1,146 s each on 16 vCPUs (AMD EPYC, Intel Xeon).", "r²SCAN response to a field in VASP, 4 runs (100 atoms): 1,023 to 2,143 s each on 16 vCPUs (AMD EPYC, Intel Xeon).", "r²SCAN+rVV10 force constants in VASP, 4 runs (100 atoms): 356 to 589 s each on 16 vCPUs (AMD EPYC, Intel Xeon).", "r²SCAN+rVV10 elastic constants in VASP, 6 runs (100 atoms): 783 to 1,542 s each on 16 vCPUs (AMD EPYC).", "HSE06 levels in VASP, 4 runs (100 atoms): 169 to 218 s each on 16 vCPUs (AMD EPYC, Intel Xeon).", "r²SCAN optical spectrum in VASP, 4 runs (100 atoms): 468 to 1,032 s each on 16 vCPUs (AMD EPYC, Intel Xeon)."]}